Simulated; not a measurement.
{"formula": "RhBiAs", "space_group": "P2_1/c", "property": "Bader charges", "method": {"name": "r²SCAN, with Bader's analysis of the density", "program": "our DFT code", "known_error": "In our tests on over 100 crystals, our DFT code's and VASP's mean charges of an element differed by 0.01 e in the median, and by about 0.3 e at most, in perchlorates, where our DFT code's match a calculation with all the electrons."}, "notes": ["A Bader charge is not an oxidation state: in a salt it's usually smaller, and in an alloy it also counts how the atoms share the space.", "Our own script averages the atoms' charges, and gives any maximum of the density on a bond between two like atoms of a non-metal or metalloid to those atoms.", "Electrons between the atoms, as in an electride, count as an atom's unless the density has a maximum there.", "The values leave out spin–orbit coupling."], "caution": "The crystal's structure or ground state is in some doubt; see the notes after the results.", "values": {"mean_charges_e": {"Rh": -0.33, "Bi": 0.44, "As": -0.1}, "mean_basin_volumes_Å3": {"Rh": 17.9, "Bi": 24.9, "As": 20.2}}, "structure": {"cell": {"a": 6.537, "b": 6.472, "c": 6.566, "beta": 114.91}, "sites": [["Rh", "4e", 0.2052, 0.0154, 0.2037], ["Bi", "4e", 0.3452, 0.6302, 0.138], ["As", "4e", 0.1488, 0.1403, 0.832]], "relaxed_in": "r²SCAN", "starting_structure": "a calculated one from the Alexandria database"}, "ground_state": {"method": "r²SCAN", "program": "our DFT code", "energy_above_hull_meV_per_atom": 0, "magnetic_order": "none"}, "notes_on_the_results": {"notes": ["The remaining notes are on the crystal's structure and ground state.", "The ground state's bands, in r²SCAN, touch or overlap only slightly, and that functional can close a real gap."]}, "run_times": {"this_property": ["Our DFT code, r²SCAN single point with Bader charges (12 atoms, 360 k-points): 20 s on 16 vCPUs (AMD EPYC)."]}}